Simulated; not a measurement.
{"pair": "Pt–Pb", "atomic_numbers": [78, 82], "series": ["Short-range repulsion between Pt and another atom", "Short-range repulsion between Pb and another atom"], "about": "The energy of two neutral atoms as they're pushed together, over that of the separate atoms in the same method. It sets how an ion scatters and slows in plasma etching, sputtering and implantation. Each value is that of the lowest electronic state found with the nuclei at rest. A real collision can be too fast to stay in that state, and can eject electrons, and in a solid the neighbours change the last few eV.", "method": "All-electron calculations in PySCF, spin-unrestricted, with scalar relativity (spin-free X2C), Gaussian nuclei, density fitting and no spin–orbit coupling. The basis is Dyall's uncontracted all-electron triple-zeta one, to which we added even-tempered diffuse functions, and d and f functions in its gaps. It has no counterpoise correction. Of the functionals, r²SCAN is the main one, and only ωB97M-V has a term for dispersion.", "search": "At each distance r²SCAN searched the spins and the numbers of filled σ, π, δ and φ orbitals, in the like double-zeta basis, with real orbitals and the symmetry C2v. It moved one electron at a time, tried the neighbouring distances' configurations and orbitals, and tried opposite spins on the two atoms. The other methods ranked up to twelve of its configurations within 2 eV of its lowest, in that basis. Its own lowest few and each of theirs were then run in the triple-zeta basis, where each method gives its lowest. They all start from r²SCAN's orbitals, so they can miss a state that it puts higher or lacks, as where Hartree–Fock would part the two spins further, or slide into another of the same symmetry. No solution's stability was tested, so one may be a saddle point, and too high. For each free atom, up to eight within 2 eV were run in every method. A d-block atom was also run from every high-spin filling of its s and d orbitals, and of their hybrids. Under about 100 eV, Hartree–Fock then made a like search of its own for the pair, and gives the lower of its two results. MP2 and CCSD(T) weren't run on that search's states.", "correlated_methods": "CCSD(T) is unrestricted MP2 in the triple-zeta basis, plus the difference between CCSD(T) and MP2 in the double-zeta one, without its highest empty orbitals. For the pair it's the lowest over the configurations that are lowest in r²SCAN, ωB97M-V or MP2. A run with an amplitude over 0.6 has broken down, and isn't counted, for the pair or for an atom. CCSD(T) also needs the same Hartree–Fock determinant in both bases. So under 100 eV it isn't given where a jump in the difference between their MP2 correlation energies suggests otherwise, as at about 0.2% of points. MP2 and CCSD(T) correlate the outer 24 of the 160 electrons, and are given only at distances where a gap still lies between those and the rest. In MP2 tests of four heavy pairs that freeze shallow shells, that raised the repulsion by up to 4% at 20 to 110 eV, and by up to 16% at a few eV.", "formulas": "ZBL, Kr–C and Molière aren't calculations of this pair. They're the general screened Coulomb formulas that simulators of sputtering and implantation use, with the last two on Firsov's screening length, as in SDTrimSP's manual (Mutzke et al., report IPP 2019-02).", "numerical_checks": "A sample of 89 pairs was searched again, about twice as widely. Atoms with open d shells are the hardest to search, and there is one such atom in 39 of those pairs, and two in 14. Of the sample's 1845 distances, the second search was over 0.05 eV lower at 5 (at worst by 0.08 eV, for Mg–La at 2.2 Å, or 4% of its energy of 2.11 eV), and the first at 4 (at worst by 0.12 eV, for Br–Zr at 2 Å, or 7.1% of its energy of -1.67 eV). At 24 test geometries of 12 pairs, a much finer grid, exact integrals on the same density, and dropping fewer nearly dependent functions each moved r²SCAN's repulsion by at most 0.004 eV, and at most 0.7%.", "lab_check": "This sort of pair hasn't been checked against measurements, which we have only for pairs of noble gases. Pairs of noble gases missed our check against 26 curves of 14 pairs, which were fitted to the scattering of fast beams between 1954 and 1974, and mostly come from one review (Leonas, Sov. Phys. Usp. 15, 266 (1973)). At the middles of those curves, from 0.4 to 78 eV, r²SCAN's closest approach is off by a mean 5.4% (the mark was 5%, the signed mean is +3.7% and the worst 13%), CCSD(T)'s by 5.4% and the ZBL formula's by 9.7%. In its changes between pairs, of a mean 0.61 Å, r²SCAN is off by 21% (the mark was a third), with the right sign in 219 of the 222 over 0.1 Å.", "doubts": ["All the methods lack spin–orbit coupling, which is strong in Pb and Pt. In rough tests of six pairs with W, Pt, Pb or Bi (smeared r²SCAN without spin, in the double-zeta basis), it raised the repulsion by 8 to 48% at 2 to 5 eV, and moved it by up to 5% near 35 eV, and by at most 0.6% over 200 eV. So the last few eV are probably too low, and the free atom's spin needn't be the real one's."], "free_atoms_in_r²SCAN": {"Pt": {"spin": 2, "highest_filled_level_eV": -5.54}, "Pb": {"spin": 2, "highest_filled_level_eV": -4.2}}, "energies_eV": [{"distance_Å": 0.45, "r²SCAN": 8293.5, "LDA": 8271.8, "PBE0": 8287.4, "ωB97M-V": 8292.0, "Hartree–Fock": 8303.4, "MP2": 8296.0, "CCSD(T)": 8297.4, "ZBL": 9609.2, "Kr–C": 7771.4, "Molière": 10023.9}, {"distance_Å": 0.5, "r²SCAN": 5770.8, "LDA": 5753.6, "PBE0": 5765.9, "ωB97M-V": 5769.3, "Hartree–Fock": 5775.4, "ZBL": 6869.3, "Kr–C": 5459.4, "Molière": 7232.5}, {"distance_Å": 0.6, "r²SCAN": 3034.7, "LDA": 3022.0, "PBE0": 3031.5, "ωB97M-V": 3034.1, "Hartree–Fock": 3039.1, "ZBL": 3701.4, "Kr–C": 2842.6, "Molière": 3883.4}, {"distance_Å": 0.7, "r²SCAN": 1714.9, "LDA": 1704.9, "PBE0": 1712.8, "ωB97M-V": 1714.8, "Hartree–Fock": 1720.0, "ZBL": 2103.4, "Kr–C": 1559.8, "Molière": 2147.2}, {"distance_Å": 0.8, "r²SCAN": 1010.3, "LDA": 1002.5, "PBE0": 1009.1, "ωB97M-V": 1010.6, "Hartree–Fock": 1015.8, "ZBL": 1244.4, "Kr–C": 887.4, "Molière": 1212.3}, {"distance_Å": 0.9, "r²SCAN": 616.1, "LDA": 609.9, "PBE0": 615.3, "ωB97M-V": 616.5, "Hartree–Fock": 621.4, "MP2": 618.2, "CCSD(T)": 619.0, "ZBL": 760.7, "Kr–C": 517.9, "Molière": 695.4}, {"distance_Å": 1.0, "r²SCAN": 387.0, "LDA": 381.8, "PBE0": 386.6, "ωB97M-V": 387.5, "Hartree–Fock": 392.2, "MP2": 388.7, "CCSD(T)": 389.6, "ZBL": 478.2, "Kr–C": 307.9, "Molière": 403.9}, {"distance_Å": 1.1, "r²SCAN": 247.8, "LDA": 243.4, "PBE0": 247.6, "ωB97M-V": 248.4, "Hartree–Fock": 253.2, "MP2": 248.9, "CCSD(T)": 250.0, "ZBL": 308.1, "Kr–C": 185.5, "Molière": 237.0}, {"distance_Å": 1.2, "r²SCAN": 159.8, "LDA": 156.2, "PBE0": 160.0, "ωB97M-V": 160.7, "Hartree–Fock": 165.3, "MP2": 160.4, "CCSD(T)": 161.7, "ZBL": 203.0, "Kr–C": 113.0, "Molière": 140.2}, {"distance_Å": 1.3, "r²SCAN": 103.5, "LDA": 100.4, "PBE0": 103.7, "ωB97M-V": 104.4, "Hartree–Fock": 108.5, "MP2": 103.6, "CCSD(T)": 104.9, "ZBL": 136.5, "Kr–C": 69.37, "Molière": 83.51}, {"distance_Å": 1.4, "r²SCAN": 66.76, "LDA": 64.04, "PBE0": 67.06, "ωB97M-V": 67.69, "Hartree–Fock": 71.4, "MP2": 66.43, "CCSD(T)": 67.75, "ZBL": 93.44, "Kr–C": 42.88, "Molière": 50.04}, {"distance_Å": 1.5, "r²SCAN": 42.07, "LDA": 39.48, "PBE0": 42.39, "ωB97M-V": 42.96, "Hartree–Fock": 46.43, "MP2": 41.18, "CCSD(T)": 42.55, "ZBL": 65.0, "Kr–C": 26.65, "Molière": 30.14}, {"distance_Å": 1.6, "r²SCAN": 25.24, "LDA": 22.91, "PBE0": 25.55, "ωB97M-V": 26.09, "Hartree–Fock": 29.84, "MP2": 24.2, "CCSD(T)": 25.5, "ZBL": 45.86, "Kr–C": 16.65, "Molière": 18.24}, {"distance_Å": 1.8, "r²SCAN": 6.899, "LDA": 5.005, "PBE0": 7.29, "ωB97M-V": 7.741, "Hartree–Fock": 11.24, "MP2": 5.882, "CCSD(T)": 7.015, "ZBL": 23.65, "Kr–C": 6.569, "Molière": 6.751}, {"distance_Å": 2.0, "r²SCAN": -0.708, "LDA": -2.339, "PBE0": -0.281, "ωB97M-V": 0.115, "Hartree–Fock": 3.401, "MP2": -1.596, "CCSD(T)": -0.649, "ZBL": 12.65, "Kr–C": 2.625, "Molière": 2.53}, {"distance_Å": 2.2, "r²SCAN": -3.505, "LDA": -4.976, "PBE0": -3.063, "ωB97M-V": -2.692, "Hartree–Fock": 0.448, "MP2": -4.21, "CCSD(T)": -3.473, "ZBL": 6.957, "Kr–C": 1.06, "Molière": 0.958}], "closest_approach": {"about": "The turning point of a head-on collision with that energy in the centre-of-mass frame, by interpolating each method's energies.", "values": [{"energy_eV": 1, "distance_Å": {"r²SCAN": 1.934, "LDA": 1.885, "PBE0": 1.949, "ωB97M-V": 1.963, "Hartree–Fock": 2.131, "MP2": 1.906, "CCSD(T)": 1.937, "ZBL": 2.889, "Kr–C": 2.213, "Molière": 2.191}, "formulas'_errors_in_%_of_r²SCAN's_distance": {"ZBL": 49.3, "Kr–C": 14.4, "Molière": 13.3}, "of_the_methods_but_Hartree–Fock": {"spread_in_%_of_r²SCAN's_distance": 4.0, "against_ZBL": "all stop the atoms closer together"}}, {"energy_eV": 3, "distance_Å": {"r²SCAN": 1.879, "LDA": 1.839, "PBE0": 1.889, "ωB97M-V": 1.9, "Hartree–Fock": 2.016, "MP2": 1.857, "CCSD(T)": 1.881, "ZBL": 2.492, "Kr–C": 1.971, "Molière": 1.965}, "formulas'_errors_in_%_of_r²SCAN's_distance": {"ZBL": 32.6, "Kr–C": 4.9, "Molière": 4.6}, "of_the_methods_but_Hartree–Fock": {"spread_in_%_of_r²SCAN's_distance": 3.3, "against_ZBL": "all stop the atoms closer together"}}, {"energy_eV": 10, "distance_Å": {"r²SCAN": 1.751, "LDA": 1.724, "PBE0": 1.757, "ωB97M-V": 1.764, "Hartree–Fock": 1.822, "MP2": 1.737, "CCSD(T)": 1.753, "ZBL": 2.078, "Kr–C": 1.709, "Molière": 1.721}, "formulas'_errors_in_%_of_r²SCAN's_distance": {"ZBL": 18.7, "Kr–C": -2.4, "Molière": -1.7}, "of_the_methods_but_Hartree–Fock": {"spread_in_%_of_r²SCAN's_distance": 2.3, "against_ZBL": "all stop the atoms closer together"}}, {"energy_eV": 30, "distance_Å": {"r²SCAN": 1.567, "LDA": 1.552, "PBE0": 1.569, "ωB97M-V": 1.573, "Hartree–Fock": 1.599, "MP2": 1.561, "CCSD(T)": 1.569, "ZBL": 1.727, "Kr–C": 1.475, "Molière": 1.501}, "formulas'_errors_in_%_of_r²SCAN's_distance": {"ZBL": 10.2, "Kr–C": -5.9, "Molière": -4.2}, "of_the_methods_but_Hartree–Fock": {"spread_in_%_of_r²SCAN's_distance": 1.3, "against_ZBL": "all stop the atoms closer together"}}, {"energy_eV": 100, "distance_Å": {"r²SCAN": 1.308, "LDA": 1.301, "PBE0": 1.308, "ωB97M-V": 1.31, "Hartree–Fock": 1.32, "MP2": 1.308, "CCSD(T)": 1.311, "ZBL": 1.382, "Kr–C": 1.225, "Molière": 1.265}, "formulas'_errors_in_%_of_r²SCAN's_distance": {"ZBL": 5.7, "Kr–C": -6.3, "Molière": -3.3}, "of_the_methods_but_Hartree–Fock": {"spread_in_%_of_r²SCAN's_distance": 0.8, "against_ZBL": "all stop the atoms closer together"}}, {"energy_eV": 300, "distance_Å": {"r²SCAN": 1.057, "LDA": 1.053, "PBE0": 1.057, "ωB97M-V": 1.057, "Hartree–Fock": 1.061, "MP2": 1.058, "CCSD(T)": 1.059, "ZBL": 1.106, "Kr–C": 1.005, "Molière": 1.056}, "formulas'_errors_in_%_of_r²SCAN's_distance": {"ZBL": 4.7, "Kr–C": -4.9, "Molière": -0.1}, "of_the_methods_but_Hartree–Fock": {"spread_in_%_of_r²SCAN's_distance": 0.5, "against_ZBL": "all stop the atoms closer together"}}, {"energy_eV": 1000, "distance_Å": {"r²SCAN": 0.802, "LDA": 0.8, "PBE0": 0.802, "ωB97M-V": 0.802, "Hartree–Fock": 0.803, "ZBL": 0.844, "Kr–C": 0.778, "Molière": 0.834}, "formulas'_errors_in_%_of_r²SCAN's_distance": {"ZBL": 5.2, "Kr–C": -2.9, "Molière": 4.0}, "of_the_methods_but_Hartree–Fock": {"spread_in_%_of_r²SCAN's_distance": 0.2, "against_ZBL": "all stop the atoms closer together"}}, {"energy_eV": 3000, "distance_Å": {"r²SCAN": 0.602, "LDA": 0.601, "PBE0": 0.602, "ωB97M-V": 0.602, "Hartree–Fock": 0.602, "ZBL": 0.636, "Kr–C": 0.591, "Molière": 0.643}, "formulas'_errors_in_%_of_r²SCAN's_distance": {"ZBL": 5.7, "Kr–C": -1.7, "Molière": 6.8}, "of_the_methods_but_Hartree–Fock": {"spread_in_%_of_r²SCAN's_distance": 0.1, "against_ZBL": "all stop the atoms closer together"}}]}, "momentum_transfer_cross_section": {"about": "The classical scattering integral of 1 − cos θ over the impact area, at that energy in the centre-of-mass frame, by our own quadrature. A calculated curve counts only where it's positive, so the pair's attraction is left out. The nuclear stopping is the energy that the moving atom loses to one at rest, integrated over the impact area, and so is that area times half its loss in a head-on collision. It's for the elements' mean masses, and leaves out electronic stopping.", "values": [{"energy_eV": 100, "area_Å²": {"r²SCAN": 6.1, "LDA": 6.03, "PBE0": 6.11, "ωB97M-V": 6.12, "Hartree–Fock": 6.21, "MP2": 6.09, "CCSD(T)": 6.13, "ZBL": 6.83, "Kr–C": 5.25, "Molière": 5.54}, "formulas'_errors_in_%_of_r²SCAN's_area": {"ZBL": 12.0, "Kr–C": -13.9, "Molière": -9.1}, "nuclear_stopping": {"Pt on Pb": {"energy_in_the_laboratory_eV": 194, "eV_Å²": {"r²SCAN": 592.0, "ZBL": 662.0}}, "Pb on Pt": {"energy_in_the_laboratory_eV": 206, "eV_Å²": {"r²SCAN": 628.0, "ZBL": 704.0}}}}, {"energy_eV": 300, "area_Å²": {"r²SCAN": 4.09, "LDA": 4.06, "PBE0": 4.09, "ωB97M-V": 4.09, "Hartree–Fock": 4.12, "MP2": 4.1, "CCSD(T)": 4.11, "ZBL": 4.44, "Kr–C": 3.61, "Molière": 3.93}, "formulas'_errors_in_%_of_r²SCAN's_area": {"ZBL": 8.6, "Kr–C": -11.6, "Molière": -3.8}, "nuclear_stopping": {"Pt on Pb": {"energy_in_the_laboratory_eV": 582, "eV_Å²": {"r²SCAN": 1190.0, "ZBL": 1290.0}}, "Pb on Pt": {"energy_in_the_laboratory_eV": 619, "eV_Å²": {"r²SCAN": 1260.0, "ZBL": 1370.0}}}}, {"energy_eV": 1000, "area_Å²": {"r²SCAN": 2.41, "LDA": 2.4, "PBE0": 2.41, "ωB97M-V": 2.41, "Hartree–Fock": 2.42, "ZBL": 2.64, "Kr–C": 2.23, "Molière": 2.53}, "formulas'_errors_in_%_of_r²SCAN's_area": {"ZBL": 9.5, "Kr–C": -7.4, "Molière": 4.9}, "nuclear_stopping": {"Pt on Pb": {"energy_in_the_laboratory_eV": 1942, "eV_Å²": {"r²SCAN": 2340.0, "ZBL": 2560.0}}, "Pb on Pt": {"energy_in_the_laboratory_eV": 2062, "eV_Å²": {"r²SCAN": 2480.0, "ZBL": 2720.0}}}}, {"energy_eV": 3000, "area_Å²": {"r²SCAN": 1.39, "LDA": 1.39, "PBE0": 1.39, "ωB97M-V": 1.39, "Hartree–Fock": 1.39, "ZBL": 1.55, "Kr–C": 1.33, "Molière": 1.56}, "formulas'_errors_in_%_of_r²SCAN's_area": {"ZBL": 11.0, "Kr–C": -4.4, "Molière": 12.1}, "nuclear_stopping": {"Pt on Pb": {"energy_in_the_laboratory_eV": 5825, "eV_Å²": {"r²SCAN": 4050.0, "ZBL": 4500.0}}, "Pb on Pt": {"energy_in_the_laboratory_eV": 6186, "eV_Å²": {"r²SCAN": 4310.0, "ZBL": 4780.0}}}}]}, "electronic_states": {"about": "In r²SCAN. The screening is the energy as a share of the bare nuclei's repulsion. The spin is the excess of electrons with one spin over those with the other, or 2S. Where S² is well over S(S + 1), the determinant mixes several spin states, and its spin needn't be the true ground state's. Other methods' spins are given where their lowest configuration's differs. A dipole is positive if the second atom's end is. The next configuration's energy is over the lowest's, and is given only where one that was run lies within 1 eV. It has to differ in its numbers of σ, π, δ or φ electrons, or of doubly filled orbitals.", "values": [{"distance_Å": 0.45, "screening": 0.0405, "electrons": "53 σ, 64 π, 32 δ, 11 φ", "spin": 2, "S²": 2.01, "highest_filled_level_eV": -3.78, "dipole_D": -0.37, "starts_tried": 19}, {"distance_Å": 0.5, "screening": 0.0313, "electrons": "54 σ, 64 π, 32 δ, 10 φ", "spin": 0, "S²": 1.0, "highest_filled_level_eV": -4.5, "dipole_D": 1.06, "spin_in_other_methods": {"LDA": 2, "PBE0": 2, "ωB97M-V": 2, "Hartree–Fock": 2}, "next_configuration_eV": 0.81, "starts_tried": 18}, {"distance_Å": 0.6, "screening": 0.0198, "electrons": "54 σ, 65 π, 32 δ, 9 φ", "spin": 2, "S²": 2.01, "highest_filled_level_eV": -2.05, "dipole_D": 2.05, "next_configuration_eV": 0.84, "starts_tried": 21}, {"distance_Å": 0.7, "screening": 0.013, "electrons": "54 σ, 66 π, 32 δ, 8 φ", "spin": 2, "S²": 2.01, "highest_filled_level_eV": -3.06, "dipole_D": 2.08, "next_configuration_eV": 0.93, "starts_tried": 18}, {"distance_Å": 0.8, "screening": 0.00878, "electrons": "54 σ, 66 π, 32 δ, 8 φ", "spin": 2, "S²": 2.01, "highest_filled_level_eV": -3.74, "dipole_D": 2.07, "next_configuration_eV": 0.95, "starts_tried": 12}, {"distance_Å": 0.9, "screening": 0.00602, "electrons": "54 σ, 66 π, 32 δ, 8 φ", "spin": 2, "S²": 2.01, "highest_filled_level_eV": -4.89, "dipole_D": 1.9, "starts_tried": 10}, {"distance_Å": 1.0, "screening": 0.0042, "electrons": "54 σ, 66 π, 32 δ, 8 φ", "spin": 2, "S²": 2.01, "highest_filled_level_eV": -6.06, "dipole_D": 1.21, "starts_tried": 11}, {"distance_Å": 1.1, "screening": 0.00296, "electrons": "54 σ, 66 π, 32 δ, 8 φ", "spin": 2, "S²": 2.01, "highest_filled_level_eV": -6.04, "dipole_D": 0.82, "next_configuration_eV": 0.99, "starts_tried": 12}, {"distance_Å": 1.2, "screening": 0.00208, "electrons": "54 σ, 66 π, 32 δ, 8 φ", "spin": 2, "S²": 2.01, "highest_filled_level_eV": -5.43, "dipole_D": 1.04, "starts_tried": 28}, {"distance_Å": 1.3, "screening": 0.00146, "electrons": "54 σ, 66 π, 32 δ, 8 φ", "spin": 2, "S²": 2.01, "highest_filled_level_eV": -4.85, "dipole_D": 1.06, "next_configuration_eV": 1.0, "starts_tried": 30}, {"distance_Å": 1.4, "screening": 0.00101, "electrons": "55 σ, 65 π, 32 δ, 8 φ", "spin": 2, "S²": 2.01, "highest_filled_level_eV": -4.31, "dipole_D": 1.18, "next_configuration_eV": 0.25, "starts_tried": 33}, {"distance_Å": 1.5, "screening": 0.000685, "electrons": "55 σ, 65 π, 32 δ, 8 φ", "spin": 2, "S²": 2.01, "highest_filled_level_eV": -4.0, "dipole_D": 1.18, "spin_in_other_methods": {"LDA": 0, "PBE0": 0, "MP2": 0, "CCSD(T)": 0}, "next_configuration_eV": 0.08, "starts_tried": 30}, {"distance_Å": 1.6, "screening": 0.000438, "electrons": "56 σ, 64 π, 32 δ, 8 φ", "spin": 0, "S²": 0.0, "highest_filled_level_eV": -4.43, "dipole_D": 0.63, "spin_in_other_methods": {"Hartree–Fock": 2}, "next_configuration_eV": 0.67, "starts_tried": 26}, {"distance_Å": 1.8, "screening": 0.000135, "electrons": "56 σ, 64 π, 32 δ, 8 φ", "spin": 0, "S²": 0.0, "highest_filled_level_eV": -5.1, "dipole_D": 0.88, "starts_tried": 28}, {"distance_Å": 2.0, "screening": -1.54e-05, "electrons": "56 σ, 64 π, 32 δ, 8 φ", "spin": 0, "S²": 0.0, "highest_filled_level_eV": -5.35, "dipole_D": 1.39, "starts_tried": 29}, {"distance_Å": 2.2, "screening": -8.37e-05, "electrons": "56 σ, 64 π, 32 δ, 8 φ", "spin": 0, "S²": 0.0, "highest_filled_level_eV": -5.21, "dipole_D": 2.04, "starts_tried": 33}]}, "convergence_with_the_basis": [{"distance_Å": 0.6, "r²SCAN_eV": {"double_zeta": 3079.3, "triple_zeta": 3034.7, "quadruple_zeta": 3025.3}, "triple_over_quadruple_in_%": 0.3}, {"distance_Å": 1.1, "r²SCAN_eV": {"double_zeta": 253.5, "triple_zeta": 247.8, "quadruple_zeta": 245.9}, "triple_over_quadruple_in_%": 0.8}, {"distance_Å": 1.6, "r²SCAN_eV": {"double_zeta": 25.81, "triple_zeta": 25.24, "quadruple_zeta": 25.11}, "triple_over_quadruple_in_%": 0.5}, {"distance_Å": 1.8, "r²SCAN_eV": {"double_zeta": 7.143, "triple_zeta": 6.899, "quadruple_zeta": 6.832}, "triple_over_quadruple_in_%": 1.0}], "against_VASP": {"about": "How close VASP's PAW files can come. These are other runs than those above: r²SCAN without spin and with Fermi smearing of 0.3 eV, for the pair and its atoms, so that both codes treat spin and occupations alike. The values are free energies. VASP had its PBE-made files, a cubic box of 11 Å and the stated cutoff. Its error is against PySCF with all electrons, and includes those of its frozen cores, its overlapping spheres, its cutoff and its box, and that of PySCF's basis. The box's reached 3.5% in tests with Cs, at 3 eV. VASP's error is given as a percentage only where the all-electron repulsion is over 3 eV. A null is a run that didn't converge or finish, as VASP's may not where its spheres overlap far.", "values": [{"distance_Å": 1.2, "all_electrons_eV": 160.1, "VASP_eV": {"Pt and Pb at 400 eV": 37.24, "Pt_pv and Pb_d at 400 eV": 110.3, "Pt_sv_GW and Pb_sv_GW at 900 eV": 180.6}, "error_in_%": {"Pt and Pb at 400 eV": -76.7, "Pt_pv and Pb_d at 400 eV": -31.1, "Pt_sv_GW and Pb_sv_GW at 900 eV": 12.8}}, {"distance_Å": 1.3, "all_electrons_eV": 103.7, "VASP_eV": {"Pt and Pb at 400 eV": 27.01, "Pt_pv and Pb_d at 400 eV": 74.46, "Pt_sv_GW and Pb_sv_GW at 900 eV": 113.6}, "error_in_%": {"Pt and Pb at 400 eV": -74.0, "Pt_pv and Pb_d at 400 eV": -28.2, "Pt_sv_GW and Pb_sv_GW at 900 eV": 9.5}}, {"distance_Å": 1.4, "all_electrons_eV": 66.79, "VASP_eV": {"Pt and Pb at 400 eV": 19.59, "Pt_pv and Pb_d at 400 eV": 50.59, "Pt_sv_GW and Pb_sv_GW at 900 eV": 71.03}, "error_in_%": {"Pt and Pb at 400 eV": -70.7, "Pt_pv and Pb_d at 400 eV": -24.3, "Pt_sv_GW and Pb_sv_GW at 900 eV": 6.3}}, {"distance_Å": 1.5, "all_electrons_eV": 41.97, "VASP_eV": {"Pt and Pb at 400 eV": 13.95, "Pt_pv and Pb_d at 400 eV": 33.9, "Pt_sv_GW and Pb_sv_GW at 900 eV": 43.73}, "error_in_%": {"Pt and Pb at 400 eV": -66.8, "Pt_pv and Pb_d at 400 eV": -19.2, "Pt_sv_GW and Pb_sv_GW at 900 eV": 4.2}}, {"distance_Å": 1.6, "all_electrons_eV": 25.36, "VASP_eV": {"Pt and Pb at 400 eV": 9.367, "Pt_pv and Pb_d at 400 eV": 21.83, "Pt_sv_GW and Pb_sv_GW at 900 eV": 26.1}, "error_in_%": {"Pt and Pb at 400 eV": -63.1, "Pt_pv and Pb_d at 400 eV": -13.9, "Pt_sv_GW and Pb_sv_GW at 900 eV": 2.9}}, {"distance_Å": 1.8, "all_electrons_eV": 7.141, "VASP_eV": {"Pt and Pb at 400 eV": 2.385, "Pt_pv and Pb_d at 400 eV": 6.771, "Pt_sv_GW and Pb_sv_GW at 900 eV": 7.272}, "error_in_%": {"Pt and Pb at 400 eV": -66.6, "Pt_pv and Pb_d at 400 eV": -5.2, "Pt_sv_GW and Pb_sv_GW at 900 eV": 1.8}}, {"distance_Å": 2.0, "all_electrons_eV": -0.46, "VASP_eV": {"Pt and Pb at 400 eV": -1.739, "Pt_pv and Pb_d at 400 eV": -0.448, "Pt_sv_GW and Pb_sv_GW at 900 eV": -0.445}}, {"distance_Å": 2.2, "all_electrons_eV": -3.288, "VASP_eV": {"Pt and Pb at 400 eV": -3.594, "Pt_pv and Pb_d at 400 eV": -3.277, "Pt_sv_GW and Pb_sv_GW at 900 eV": -3.291}}, {"distance_Å": 2.4, "all_electrons_eV": -4.012, "VASP_eV": {"Pt and Pb at 400 eV": -4.086, "Pt_pv and Pb_d at 400 eV": -4.012, "Pt_sv_GW and Pb_sv_GW at 900 eV": -4.016}}]}, "run_times": ["a free atom's levels in PySCF, in r²SCAN and then Hartree–Fock, to choose its frozen core, 2 runs (1 atoms): 9 to 10 s each on 16 vCPUs (AMD EPYC).", "all-electron runs of a free atom in PySCF: a search of its configurations in r²SCAN, and then LDA, PBE0, ωB97M-V, Hartree–Fock, MP2 and CCSD(T), 2 runs (1 atoms): 84 to 421 s each on 16 vCPUs (AMD EPYC).", "all-electron runs of the pair at each distance in PySCF: a search of its configurations in r²SCAN, and then LDA, PBE0, ωB97M-V, Hartree–Fock, MP2 and CCSD(T) (2 atoms): 14,493 s on 32 vCPUs (Intel Xeon).", "a search of the pair's configurations, in all-electron Hartree–Fock in PySCF (2 atoms): 9,776 s on 32 vCPUs (Intel Xeon).", "all-electron runs of a free atom in PySCF, from each high-spin filling of its s and d orbitals: r²SCAN, LDA, PBE0, ωB97M-V, Hartree–Fock, MP2 and CCSD(T) (1 atoms): 360 s on 16 vCPUs (AMD EPYC).", "all-electron r²SCAN single points without spin in PySCF, of the pair and its atoms (2 atoms): 573 s on 16 vCPUs (AMD EPYC)."]}